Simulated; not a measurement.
{"formula": "PbIn2S4", "space_group": "Pnma", "property": "surface energy and band edges", "of": {"face": "(1 0 1)", "terminations": ["S, with In at 1.69 Å beneath it as cut", "S, with InS at 0.68 Å, S at 0.95 Å and PbS at 1.46 Å beneath it as cut"]}, "method": {"name": "r²SCAN on a slab, with HSE06 for the band edges that are marked so", "program": "dft", "known_error": "In our tests on ten faces, ionisation energies were on average 0.4 eV off in HSE06 and 0.8 in r²SCAN, and up to 1.1 and 1.7 too low (MgO), and seven faces' affinities 0.3 and 0.4 eV off on average, and up to 0.9 and 1.2; the surface energy is untested."}, "notes": ["The band edges are the crystal's own, and leave out the face's states in the gap, which either side may hold.", "The cut isn't flat, but goes round some atoms.", "The slab's two sides differ, so its energy and stress are their means, and any pair of numbers is in the order of the terminations.", "The slab is bare and stoichiometric. A learned potential (PET-OMat) chose its cut and starting positions, from which r²SCAN relaxed it, with its middle held. A reconstruction may have been missed.", "The remaining notes are on the crystal's structure and ground state.", "With spin–orbit coupling a gap in r²SCAN is usually too narrow, so it needn't be nearer the real one than the gap without."], "caution": "Some of these results are doubtful; see the notes after them.", "structure": {"cell": {"a": 11.902, "b": 3.867, "c": 13.746}, "sites": [["Pb", "4c", 0.2541, 0.25, 0.1621], ["In", "4c", 0.0689, 0.25, 0.3872], ["In", "4c", 0.0802, 0.25, 0.9018], ["S", "4c", 0.0882, 0.25, 0.5724], ["S", "4c", 0.2946, 0.25, 0.8363], ["S", "4c", 0.3768, 0.25, 0.528], ["S", "4c", 0.4629, 0.25, 0.2807]], "relaxed_in": "r²SCAN", "starting_structure": "a measured one from the Crystallography Open Database", "slab": {"atoms": 84, "thickness_A": 27.0, "surface_cell": {"a": 3.87, "b": 18.18, "gamma": 90.0}}}, "values": {"mean_surface_energy_J_per_m2": 0.49, "ionisation_energy_eV": [6.84, 6.58], "electron_affinity_eV": [5.11, 4.85], "ionisation_energy_hse06_eV": [7.12, 6.85], "electron_affinity_hse06_eV": [4.97, 4.7], "filled_surface_states_above_valence_top_eV": 0.39, "mean_tensile_surface_stress_averaged_over_directions_N_per_m": 0.8, "outer_atoms_move_out_from_slab_middle_A": [{"S": 0.04}, {"S": -0.26}]}, "ground_state": {"method": "r²SCAN", "program": "dft", "energy_above_hull_meV_per_atom": 0, "magnetic_order": "none"}, "notes_on_the_results": {"notes": ["The cut breaks 10.0 Pb–S (2.96 to 3.13 Å) and 5.7 In–S (2.63 to 2.71 Å) bonds per nm², besides 1.4 Pb–S (3.56 Å) contacts, for the two new faces together.", "The values leave out spin–orbit coupling, which takes the crystal's gap from 1.73 to 1.61 eV, and can move both band edges.", "Another cut of this face, which the learned potential puts about as low or lower, wasn't calculated to the end or failed a check.", "The remaining notes are on the crystal's structure and ground state.", "The crystal's relaxation moved far from the starting structure.", "Learned potentials relaxed some other structures of this formula and put them higher, and DFT didn't calculate them, so one may still be lower.", "Spin–orbit coupling narrows the gap in r²SCAN little, if at all. In our tests on such compounds of Pb, Bi or Po, that gap was typically 20 to 30% narrower than HSE06's, which may itself be too wide."]}, "run_times": {"this_property": ["The learned potential PET-OMat, first guess at the structure, which DFT may not use (28 atoms): 10 s on 4 vCPUs (AMD EPYC).", "The learned potential PET-OMat, screening and relaxations of candidate slabs, 3 runs (at most 128 atoms): from 60 s (1 face) to 9.1 min (13 faces) on 16 vCPUs, summing to 12 min.", "r²SCAN relaxation in a fixed cell, 9 runs (cell with vacuum): from 13 s (28 atoms, 10 k-points, 7 steps) to 4.4 min (112 atoms, 3 k-points, 12 steps) on 16 vCPUs, summing to 10 min.", "r²SCAN single point, 9 runs (28 atoms): from 19 s (4 k-points, cell with vacuum) to 78 s (12 k-points, cell with vacuum) on 4 vCPUs (Intel Xeon), summing to 7.1 min.", "r²SCAN single point, 13 runs: from 11 s (56 atoms, 18 k-points) to 13 min (168 atoms, 21 k-points, cell with vacuum) on 16 vCPUs, summing to 29 min.", "r²SCAN single point with band energies, 4 runs (12 k-points, cell with vacuum): from 40 s (56 atoms, bands at 21 k-points) to 1.9 min (84 atoms, bands at 15 k-points) on 16 vCPUs (AMD EPYC), summing to 4.5 min.", "r²SCAN single point with band energies, 2 runs (28 atoms, bands at 1 k-point): 26 s (12 k-points) and 34 s (24 k-points) on 4 vCPUs (Intel Xeon).", "HSE06 single point with band energies (28 atoms, 24 k-points, bands at 7 k-points): 53 s on 32 vCPUs (Intel Xeon).", "HSE06 single point, 4 runs (cell with vacuum): from 27 s (28 atoms, 4 k-points) to 85 s (56 atoms, 4 k-points) on 16 vCPUs (AMD EPYC), summing to 3.7 min.", "Together these used 17 vCPU-hours.", "These runs were for 5 cuts of its faces together."]}}